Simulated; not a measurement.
{"formula": "Sc3Ni8Ge", "space_group": "R3m", "property": "relaxed structure and formation energy", "method": {"name": "r²SCAN", "program": "dft", "known_error": "On alloys and other crystals with few anions or none in our tests, it missed measured formation enthalpies by 0.05 eV per atom and volumes by 1.5% on average. Its competing phases and elements may have used any of our builds. Put on one zero, their energies agreed within 0.13 meV per atom in nine of ten, but about one magnetic run in fifty ended in another state."}, "notes": ["A learned potential took the relaxation's first steps, and DFT finished it. No distortion of lower symmetry was looked for, except any that an order of spins or orbitals brings, so the crystal may be unstable against one.", "The hull is built from a list of measured and predicted phases of these elements, in the same method. Most of those were relaxed by a learned potential and then loosely by DFT, which in a few left the potential's cell as it was.", "In our tests the cohesive energies of 22 transition metals missed by 0.4 eV per atom on average, and a compound carries its elements' errors in proportion.", "The states at the Fermi level are averaged over about 0.1 eV.", "A label such as Sc1 counts that element's sites, in the structure's order.", "The formation energy is relative to hcp Sc (ferromagnetic in r²SCAN, unlike the real metal; the moments lower that metal by about 40 meV per Sc atom), ferromagnetic fcc Ni and diamond Ge.", "Our list of phases has no other structure of this formula, so none was compared."], "values": {"formation_energy_eV_per_atom": -0.419, "energy_above_hull_meV_per_atom": 69, "cohesive_energy_eV_per_atom": 4.85, "band_gap_eV": 0.0, "states_at_fermi_level_per_eV_per_atom": 0.75, "unenhanced_sommerfeld_coefficient_mJ_per_K2_per_mol_of_atoms": 1.77, "density_g_per_cm3": 7.17, "volume_Å3_per_atom": 13.06, "magnetic_order": "none", "dimensions_of_bonding": 3, "is_polar": true, "nearest_neighbours_Å": {"Ni–Ni": 2.38, "Ni–Ge": 2.57, "Sc–Ni": 2.7}, "neighbours": {"Sc1": "12 Ni (3 at 2.73, 3 at 2.81 and 6 at 2.88 Å), 3 Ge at 2.84 Å and 1 Sc at 3.02 Å", "Sc2": "12 Ni (9 at 2.81 and 3 at 2.82 Å) and 4 Sc (1 at 3.02 and 3 at 3.04 Å)", "Sc3": "12 Ni (6 at 2.70, 3 at 2.87 and 3 at 3.00 Å), 1 Ge at 2.99 Å and 3 Sc at 3.04 Å", "Ni1": "6 Ni (3 at 2.38 and 3 at 2.41 Å), 3 Ge at 2.79 Å and 3 Sc at 2.81 Å [distorted icosahedron]", "Ni2": "6 Ni (3 at 2.39 and 3 at 2.40 Å) and 6 Sc (3 at 2.82 and 3 at 2.87 Å) [icosahedron]", "Ni3": "6 Ni at 2.39 to 2.42 Å, 1 Ge at 2.57 Å and 5 Sc (2 at 2.81, 2 at 2.88 and 1 at 3.00 Å) [icosahedron]", "Ni4": "6 Ni (1 at 2.38, 3 at 2.40 and 2 at 2.42 Å), 4 Sc (2 at 2.70, 1 at 2.73 and 1 at 2.81 Å) and 2 Ge at 2.98 Å [icosahedron]", "Ge": "12 Ni (3 at 2.57, 3 at 2.79 and 6 at 2.98 Å) and 4 Sc (3 at 2.84 and 1 at 2.99 Å)"}, "lowest_mixture_of_other_formulas": [{"formula": "ScNi3", "space_group": "R-3m", "share_of_atoms": 0.694, "formation_energy_eV_per_atom": -0.401, "structure_is_by_analogy": true}, {"formula": "Sc6Ni16Ge7", "space_group": "Fm-3m", "share_of_atoms": 0.201, "formation_energy_eV_per_atom": -0.6, "structure_is_from": "the Materials Project"}, {"formula": "ScNiGe", "space_group": "Pnma", "share_of_atoms": 0.104, "formation_energy_eV_per_atom": -0.849, "structure_is_from": "the Materials Project"}], "energy_above_that_mixture_meV_per_atom": 69}, "structure": {"cell": {"a": 4.814, "c": 23.431}, "sites": [["Sc", "3a", 0, 0, 0], ["Sc", "3a", 0, 0, 0.1288], ["Sc", "3a", 0, 0, 0.5141], ["Ni", "3a", 0, 0, 0.3161], ["Ni", "3a", 0, 0, 0.8166], ["Ni", "9b", 0.1659, 0.8341, 0.4005], ["Ni", "9b", 0.1674, 0.8326, 0.9], ["Ge", "3a", 0, 0, 0.6417]], "relaxed_in": "r²SCAN", "before_relaxation": {"source": "a calculated one from the Alexandria database", "space_group": "R3m", "cell": {"a": 4.858, "c": 23.708}, "sites": [["Sc", "3a", 0, 0, 0], ["Sc", "3a", 0, 0, 0.1289], ["Sc", "3a", 0, 0, 0.5136], ["Ni", "3a", 0, 0, 0.3163], ["Ni", "3a", 0, 0, 0.8167], ["Ni", "9b", 0.1658, 0.8342, 0.4008], ["Ni", "9b", 0.1673, 0.8327, 0.8999], ["Ge", "3a", 0, 0, 0.6408]]}}, "notes_on_the_results": {"notes": ["No lower state came from starting with parallel or opposed spins."]}, "run_times": {"relaxation_and_ground_state": ["The learned potential PET-OMat, first guess at the structure, which DFT may not use (12 atoms): 7 s on 4 vCPUs (Intel Xeon).", "r²SCAN single point, 13 runs (12 atoms): from 16 s (242 k-points, light settings) to 79 s (242 k-points, spin-polarised, light settings) on 4 vCPUs (Intel Xeon), summing to 10 min.", "r²SCAN single point, 2 runs (12 atoms, 242 k-points, spin-polarised, light settings): 15 to 24 s each on 16 vCPUs (AMD EPYC).", "r²SCAN relaxation (12 atoms, 256 k-points, 7 steps): 13 s on 16 vCPUs (AMD EPYC).", "r²SCAN single point with band energies (12 atoms, 256 k-points, bands at 154 k-points): 9 s on 16 vCPUs (AMD EPYC).", "Together these used 58 vCPU-minutes."]}}